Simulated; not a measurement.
{"formula": "CrMnP2", "space_group": "P2_1/m", "property": "magnetocrystalline anisotropy and orbital moments", "method": {"name": "r²SCAN with spin–orbit coupling, in the projected form, by second variation, summed by tetrahedra, without the spins' canting", "program": "dft", "known_error": "On 20 ferromagnetic metals in our tests, given their measured structures and orders, it had the measured easy direction for 16 and the anisotropy constant within a factor of two for 10, but another order can reverse its sign. r²SCAN has no unique form for spins that can tilt. On 60 random magnets with small cells, in the DFT code but with smearing, older PAW data and coarser k-meshes, the spin–orbit part in its multicollinear form, which we trust less, differed from the projected form's by a median of 21%, and had the other sign for 6."}, "notes": ["These values belong to the calculated collinear order, which may well not be the real one, and another order would have others.", "In the calculated order, spins are parallel out to 2.83 Å, and opposed in all of the Cr–Cr pairs at 3.15 Å and in none of the Mn–Mn pairs at 3.27 Å. The real crystal's pattern can be another.", "The anisotropy is for 0 K, and includes the dipolar energy. We haven't tested the orbital moments against measurements.", "An element's sites are numbered as they come in the structure.", "The remaining notes are on the crystal's structure and ground state.", "r²SCAN puts the magnetic metals Cr, Fe and Co too low in energy beside many of their compounds, so one that has been made can seem unstable, most of all where that element is among its competing phases.", "r²SCAN can give a metal moments that are too large, or that the real one lacks, and can choose the wrong order."], "caution": "The crystal's structure or ground state is in some doubt; see the notes after the results.", "structure": {"cell": {"a": 5.609, "b": 3.451, "c": 5.935, "beta": 89.91}, "sites": [["Cr", "2e", 0.0031, 0.25, 0.2224], ["Mn", "2e", 0.5053, 0.25, 0.2665], ["P", "2e", 0.2282, 0.25, 0.5818], ["P", "2e", 0.7307, 0.25, 0.9123]], "relaxed_in": "r²SCAN", "starting_structure": "a calculated one from the Open Quantum Materials Database"}, "values": {"anisotropy_constant_MJ_per_m3": 0.07, "anisotropy_energy_meV_per_magnetic_atom": 0.013, "easy_axis": "b", "hard_axis": "[−0.14 0 1]", "direction_is_clear_of_the_k_point_error": true, "orbital_moments_μB": {"spins along b": {"Cr": -0.011, "Mn": 0.012}, "spins along [1 0 0.12]": {"Cr": -0.013, "Mn": 0.008}}}, "ground_state": {"method": "r²SCAN", "program": "dft", "energy_above_hull_meV_per_atom": 16, "magnetic_order": "antiferromagnetic"}, "notes_on_the_results": {"notes": ["Spin–orbit coupling is added to the collinear state by second variation. In r²SCAN the spin moments within atomic spheres are Cr ±2.57, Mn ±3.21, P1 ±0.14, P2 ±0.04 μB. The magnetic atoms are taken to be those of Cr and Mn.", "The easiest direction is b. Spins along [1 0 0.12] cost 0.0126 meV per magnetic atom more, and along [−0.14 0 1], the hardest, 0.0739. The barrier between the first two is K = 0.070 MJ/m³, to within about 0.008 from the k-points and how they are summed.", "In meV per magnetic atom, the energy along [1 0 0.12] less that along b is made of +0.0389 from spin–orbit coupling in second variation with smearing, −0.0010 from removing the smearing and −0.0253 from the dipolar fields between the atoms (without a sample's shape). Half the change in each element's spin–orbit energy is Cr +0.0242, Mn +0.0177, P −0.0022. That splits what two elements cause together equally between them, and would add up to the first part if second order were exact.", "Orbital moments are means over a site's atoms, projected on orthogonalised (Löwdin) atomic orbitals, in second variation, and positive where parallel to the atom's spin.", "The dipolar part is summed over the spin density of the run without spin–orbit coupling. It leaves out each atom's field on itself, taking an atom to be all the points that lie nearest to it. With touching spheres as the atoms, it would be −0.0222 meV per magnetic atom, in place of −0.0253.", "In its projected form, r²SCAN sees the spin density only along the direction that is being tested, so a tilt of the spins away from that direction has no exchange field. Symmetry lets the spins cant when they lie along some of these directions. The projected form leaves out the energy of that canting, which can exceed the whole anisotropy, and reverse its sign.", "The finest k-mesh has 1,536 points. The directions' energies are summed on it by tetrahedra, which have no smearing but converge more slowly with the k-mesh. The density, the spin and orbital moments and the elements' shares have a Gaussian smearing of 0.1 eV. The PAW data and the cutoff, of 528 eV, are the defaults of the DFT code.", "The remaining notes are on the crystal's structure and ground state.", "Another structure of this formula, one from the Materials Project in space group Pmc2_1, lies 10 meV per atom below the crystal.", "Against the structure on which the magnetic orders were first compared, the lowest one's relaxation strains the crystal by up to 1.5% and shifts atoms by up to 0.17 Å."]}, "run_times": {"this_property": ["r²SCAN single point (16 atoms, 192 k-points, spin-polarised): 3.5 min on 8 vCPUs (Intel Xeon).", "NumPy and SciPy, dipolar sum over the spin density: 21 s on 8 vCPUs (Intel Xeon).", "r²SCAN single point with force-theorem magnetic anisotropy, continued from the converged state (16 atoms, 192 k-points, 1,536-point k-mesh for the non-self-consistent bands, spin-polarised): 13 min on 8 vCPUs (Intel Xeon).", "Together these used 2.3 vCPU-hours."]}}